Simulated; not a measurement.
{"fragment": "C", "formula": "C", "face": "Ir(211)", "about": "Part of a network of reactions for the thermal atomic layer deposition of Ir on itself. The slab was cut from the crystal at rev-vdW-DF2's lattice (a = 3.859 Å), and is 8.5 Å thick, with its lowest 50% of atoms held. It has (111) terraces three atoms wide, between (100) steps. In rev-vdW-DF2's tests of this slab with Cl, CO and an adatom, a finer k-mesh than the energies' moved an energy of adsorption by up to 0.008 eV (0.4%), a wider cell (where the site was the same) by 0.009 eV (0.5%), and more held layers by 0.02 eV (1.2%), where the percentages are of those energies' mean size.", "method": "Plane-wave PAW DFT. rev-vdW-DF2 made the structures and vibrations, from starts that learned potentials proposed, and r²SCAN+rVV10, optB88-vdW and RPBE are single points on those structures. optB88-vdW is close kin to rev-vdW-DF2, so their agreement shows little, and RPBE has no dispersion, so it binds large fragments too weakly. A star marks what is adsorbed. Each fragment is alone in its cell on a clean face, where a film that grows is crowded and rough. Energies are electronic, with no zero-point energy unless they say so. The slab is Ir72, with its lowest 36 atoms held, in a cell of 1.09 nm² by 22.5 Å, with a dipole correction. Its k-mesh is 2×2 shifted for structures and 3×3 shifted for energies, which are extrapolated from a Gaussian smearing of 0.2 eV. Each energy had a search for lower electronic states. rev-vdW-DF2's also tested for a magnet, and the other methods have spin only where it found one. Free molecules and solids were relaxed in rev-vdW-DF2 too, in cells and meshes of their own, and each method has one cutoff for them and the slab. Atoms count as bonded within 1.22 times the sum of their covalent radii plus 0.1 Å, and hollows of different stacking aren't told apart. Wavenumbers are with the slab held still, so by the reduced mass the stretch of a bond to one of its atoms is too low, by up to about half where that atom is much the lighter.", "search": "The learned potential PET-MAD relaxed 32 starts, which were made by docking it at random sites. Another learned potential relaxed 48 more starts. DFT relaxed 3 of the proposed structures.", "known_errors": ["Against 9 binding energies of H, O and small molecules on Ru, Rh and Ir, derived from measurements, the mean absolute error was 0.33 eV (29% of the mean size) in rev-vdW-DF2, 0.49 (43%) in r²SCAN+rVV10, 0.33 (29%) in optB88-vdW and 0.29 (25%) in RPBE. In rev-vdW-DF2, all of them were too strong. RPBE's error is mostly that of NH₃ and two alkanes, which it binds too weakly or not at all. In rev-vdW-DF2, 7 differences between them of over 0.2 eV (0.61 on average) were 25% off, and 100% had the right sign. So rev-vdW-DF2 missed our pass mark (0.2 eV and 25%, with differences under 50% off and 85% right in sign). Trends between faces are barely tested. No measured case had a halogen, a precursor or a large ligand, or was on Mo or a compound.", "A random 75 early fragments were searched again, about three times as hard and from another seed. In rev-vdW-DF2 that found a state over 0.1 eV lower (3% of a mean formation energy) in 6 of them, by at most 0.8 eV. The larger ones among them had had about 50 to 65 starts on PET-MAD, where later ones have 112."], "formation_energy_eV": {"reaction": "CH4(g) → C* + 2 H2(g)", "rev-vdW-DF2": 1.27, "r²SCAN+rVV10": 1.29, "optB88-vdW": 1.32, "RPBE": 1.58, "range": "0.31 eV, 23% of their mean size (0.05 eV without RPBE)", "signs": "agree"}, "in_rev-vdW-DF2": {"bonded": "C to 3 Ir", "bonds_to_the_slab_Å": {"C1–Ir(s)": [1.92, 1.92, 1.96]}, "bader_charge_e": -0.49, "work_function_eV": {"clean": 5.53, "with_it": 5.62}, "d_band_centre_of_the_bonded_atoms_when_clean_eV": -2.03, "largest_move_of_a_slab_atom_Å": 0.19, "wavenumbers_cm-1": "514 575 576", "poses_and_their_eV_above_it_on_the_structures_mesh": [["C to 3 Ir", 0.0], ["C to 4 Ir", 0.02], ["C to 2 Ir", 0.35]], "structure_Å": "C1 0.00 0.00 0.74; Ir(s) -0.85 -1.05 -0.69; Ir(s) -0.50 1.73 0.08; Ir(s) 1.79 -0.14 0.08"}, "run_times": ["a search for a fragment's poses with the learned potential PET-MAD (73 atoms): 46 s on 16 vCPUs (AMD EPYC).", "relaxations with a learned potential, and not DFT (73 atoms): 4 s on one shared H100.", "rev-vdW-DF2 relaxation of a slab, 4 runs (72 to 73 atoms): 37 to 253 s each on 16 vCPUs (AMD EPYC, Intel Xeon).", "rev-vdW-DF2 single point on a slab, with a search for lower electronic states, 4 runs (72 to 73 atoms): 26 to 561 s each on 16 vCPUs (AMD EPYC, Intel Xeon).", "r²SCAN+rVV10 single point on a slab, with a search for lower electronic states, 2 runs (72 to 73 atoms): 165 to 357 s each on 16 vCPUs (AMD EPYC).", "optB88-vdW single point on a slab, with a search for lower electronic states, 2 runs (72 to 73 atoms): 40 to 51 s each on 16 vCPUs (AMD EPYC).", "RPBE single point on a slab, with a search for lower electronic states, 2 runs (72 to 73 atoms): 47 to 111 s each on 16 vCPUs (AMD EPYC, Intel Xeon).", "rev-vdW-DF2 force constants of an adsorbate by finite differences in the DFT code (73 atoms): 117 s on 16 vCPUs (AMD EPYC)."]}